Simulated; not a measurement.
{"formula": "SrFeTeO6", "space_group": "P-31c", "property": "electric field gradients and quadrupole couplings", "method": {"name": "r²SCAN+U (U = 2.5 eV on Fe)", "program": "dft", "known_error": "In our tests on 74 crystals, none a known magnet or with a U, 83 quadrupole couplings lay typically 10% from the measured ones, but small ones can be far off, and in four salts with nearly degenerate d orbitals Fe's Mössbauer splittings were mostly 1.6 to 3 times too large."}, "notes": ["The gradients are for atoms at rest. Vzz is the tensor's principal value of largest size. A coupling is the size of eQVzz/h, for the isotope's tabulated quadrupole moment Q (Stone, IAEA, INDC(NDS)-0833, 2021).", "Spin–orbit coupling is left out, which can move the gradients at and beside Te. In our tests it moved some heavy elements' by next to nothing, and Bi's in Bi₂Se₃ by over half.", "The remaining notes are on the crystal's structure and ground state.", "In our tests on oxides, the gap in r²SCAN with a U missed measured ones by 0.5 eV on average, and was about as often too wide as too narrow.", "r²SCAN+U can choose the wrong magnetic order, or give one to a crystal that really has none."], "caution": "Some of these results are doubtful; see the notes after them.", "values": {"sites": {"Sr": {"Vzz_1e21_V_per_m2": -5.38, "asymmetry": 0.28, "isotope": "87Sr", "quadrupole_coupling_size_MHz": 39.7, "highest_NQR_line_MHz": 6.57}, "Fe": {"Vzz_1e21_V_per_m2": -1.66, "asymmetry": 0.98}, "Te": {"Vzz_1e21_V_per_m2": 6.6, "asymmetry": 0.62}, "O": {"Vzz_1e21_V_per_m2": 10.1, "asymmetry": 0.37, "isotope": "17O", "quadrupole_coupling_size_MHz": 6.28, "highest_NQR_line_MHz": 1.83}}}, "structure": {"cell": {"a": 5.146, "c": 10.799}, "sites": [["Sr", "2b", 0, 0, 0], ["Fe", "2c", "1/3", "2/3", 0.25], ["Te", "2d", "2/3", "1/3", 0.25], ["O", "12i", -0.0034, 0.379, 0.1495]], "relaxed_in": "r²SCAN+U (U = 2.5 eV on Fe)", "starting_structure": "a calculated one from the Alexandria database"}, "ground_state": {"method": "r²SCAN+U", "program": "dft", "energy_above_hull_meV_per_atom": 18, "magnetic_order": "ferromagnetic", "kind_of_order_is_decided_in_this_method": false}, "notes_on_the_results": {"notes": ["By Löwdin's projections, O's p orbital along the axis of Vzz holds 1.50 electrons, and the two across it 1.78 each on average. These counts move charge from anions to cations, so they compare only between sites with like neighbours, and to about 0.03 electron. In our tests such counts followed large changes of a gradient, but not always those of about 10%.", "The gradients are those of the magnetic state, whose order, uneven filling of the orbitals or slight distortion can give a site a gradient or an asymmetry that the structure's symmetry forbids. Where it makes a site's atoms differ, the largest is given. Vzz runs from −9.4 to +10.1 at O. An NQR line leaves out the hyperfine field of that order, which would split it.", "Where the asymmetry is near 1, Vzz's sign and axis say little.", "The remaining notes are on the crystal's structure and ground state.", "The magnetic order is undecided, since the lowest states are too close to rank with confidence.", "The gap depends on the order: in r²SCAN+U and on the same k-points, another state, with opposed spins and no net moment, has a gap that is 0.17 eV wider.", "A distortion to a lower symmetry strains the crystal by up to 2.6% and shifts atoms by up to 0.09 Å, which is averaged out in the structure that is given.", "The electrons with a U may settle in several states, and this is the lowest that a search found in this cell."]}, "run_times": {"this_property": ["r²SCAN+U single point with electric field gradients (18 atoms, 192 k-points, spin-polarised): 29 s on 16 vCPUs (AMD EPYC).", "r²SCAN+U single point (18 atoms, 192 k-points, spin-polarised): 37 s on 16 vCPUs (AMD EPYC).", "Together these used 18 vCPU-minutes."]}}